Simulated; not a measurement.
{"formula": "GeSi3", "space_group": "P-4m2", "property": "band gap", "method": {"name": "HSE06, without phonons or spin–orbit coupling, but for the values that name the coupling", "program": "dft"}, "structure": {"cell": {"a": 3.885, "c": 5.493}, "sites": [["Ge", "1a", 0, 0, 0], ["Si", "1c", 0.5, 0.5, 0.5], ["Si", "2g", 0, 0.5, 0.2549]], "relaxed_in": "r²SCAN", "starting_structure": "an ordered model of a disordered alloy, made by putting other elements into a structure from the Materials Project or the Crystallography Open Database and relaxing it with the learned potential PET-OMat"}, "values": {"band_gap_eV": 0.92, "gap_type": "indirect", "valence_top_at": "Γ", "conduction_bottom_at": "M", "least_direct_gap_eV": 1.2, "least_direct_gap_at": "Γ", "band_gap_with_spin_orbit_eV": 0.89}, "ground_state": {"method": "r²SCAN", "program": "dft", "energy_above_hull_meV_per_atom": 8, "band_gap_eV": 0.55, "magnetic_order": "none"}, "notes_on_the_results": {"notes": ["The gap with spin–orbit coupling is HSE06's, less the 0.03 eV that the coupling takes from the gap in r²SCAN on this structure."], "on_the_method": {"known_error": "In our tests on 27 semiconductors to which it gave under 1 eV, HSE06 missed the measured gap by 0.2 eV on average."}}, "run_times": {"this_property": ["HSE06 single point with band energies (4 atoms, 245 k-points, bands at 4 k-points): 13 s on 16 vCPUs (AMD EPYC).", "r²SCAN+SOC single point with band energies (4 atoms, 245 k-points, with a search for the band edges over many further k-points): 7 s on 16 vCPUs (AMD EPYC).", "Together these used 5.3 vCPU-minutes.", "Of these, the runs added for a study of the band edges with spin–orbit coupling (methods run: r²SCAN+SOC) used 1.9 vCPU-minutes.", "A calculation may also rest on runs that weren't added for it."]}}